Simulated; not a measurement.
{"series": "Ions by the loss of NH3 from M(CO)(NH3), in the gas", "what_changes": "the central atom, M", "about": "These values are gathered from the members' own records, and the series may have further members that aren't given here. A pair of members is compared in the methods that have both. The methods disagree on it if two put it in opposite orders, each by more than any stated margin, and it's otherwise too close to tell if one is within that margin. Signs are counted likewise. A percentage is null where the mean size is within the margin. Agreement between methods doesn't show that they're right.", "quantities": [{"quantity": "the threshold at 0 K of dissociative ionisation, in eV", "methods_and_checks": ["A threshold is the least energy that an electron has to bring for the parts at rest, with no barrier or resonance calculated, and a negative one means that the step gives out energy. Single points in PySCF, in a triple-zeta basis with diffuse functions (quadruple zeta for CCSD(T)), on ωB97X-D3(BJ) structures, with a shared spin–orbit shift and, unless the value is vertical, zero-point energy. A member may never have been made. Each ion has the lowest form that any start reached. Other isomers weren't searched for, and may lie lower. The check that follows covers only the members that are marked as within it. On 16 measured thresholds of dissociative ionisation (of halomethanes, three hydrides and three carbonyls), ωB97M-V is off by a mean of 0.25 eV (2.1%), which passes the limit of 3% that was set beforehand, as do its trends."], "members": [{"member": "e⁻ + Mo(CO)(NH3) → Mo(CO)⁺ + NH3 + 2 e⁻", "ωB97M-V": 7.24, "PBE0-D3(BJ)": 7.63, "r²SCAN-D4": 7.78, "B2GP-PLYP-D3(BJ)": 7.38, "CCSD(T)": 7.47}, {"member": "e⁻ + Ru(CO)(NH3) → Ru(CO)⁺ + NH3 + 2 e⁻", "ωB97M-V": 8.56, "PBE0-D3(BJ)": 8.81, "r²SCAN-D4": 9.04, "B2GP-PLYP-D3(BJ)": 8.97, "CCSD(T)": 8.8}, {"member": "e⁻ + Rh(CO)(NH3) → Rh(CO)⁺ + NH3 + 2 e⁻", "note": "ωB97M-V is 0.36 eV from CCSD(T) for this value, so the main value is unsure.", "ωB97M-V": 8.93, "PBE0-D3(BJ)": 9.14, "r²SCAN-D4": 9.37, "B2GP-PLYP-D3(BJ)": 9.41, "CCSD(T)": 9.29}, {"member": "e⁻ + Ir(CO)(NH3) → Ir(CO)⁺ + NH3 + 2 e⁻", "ωB97M-V": 10.17, "PBE0-D3(BJ)": 10.36, "r²SCAN-D4": 10.53, "B2GP-PLYP-D3(BJ)": 10.59, "CCSD(T)": 10.46}], "agreement": {"margin": 0.05, "all methods": {"on_each_member's_sign": {"agree": 4, "disagree": 0}, "on_each_pair's_order": {"agree": 6, "disagree": 0}}, "PBE0-D3(BJ) against ωB97M-V": {"on_each_member's_sign": {"agree": 4, "disagree": 0}, "on_each_pair's_order": {"agree": 6, "disagree": 0}, "mean_difference": 0.26, "mean_absolute_difference_as_percent_of_the_mean_size": 3.0, "mean_absolute_difference_in_changes_between_members_as_percent_of_their_mean_size": 7.0}, "r²SCAN-D4 against ωB97M-V": {"on_each_member's_sign": {"agree": 4, "disagree": 0}, "on_each_pair's_order": {"agree": 6, "disagree": 0}, "mean_difference": 0.455, "mean_absolute_difference_as_percent_of_the_mean_size": 5.2, "mean_absolute_difference_in_changes_between_members_as_percent_of_their_mean_size": 6.3}, "B2GP-PLYP-D3(BJ) against ωB97M-V": {"on_each_member's_sign": {"agree": 4, "disagree": 0}, "on_each_pair's_order": {"agree": 6, "disagree": 0}, "mean_difference": 0.363, "mean_absolute_difference_as_percent_of_the_mean_size": 4.2, "mean_absolute_difference_in_changes_between_members_as_percent_of_their_mean_size": 11.2}, "CCSD(T) against ωB97M-V": {"on_each_member's_sign": {"agree": 4, "disagree": 0}, "on_each_pair's_order": {"agree": 6, "disagree": 0}, "mean_difference": 0.28, "mean_absolute_difference_as_percent_of_the_mean_size": 3.2, "mean_absolute_difference_in_changes_between_members_as_percent_of_their_mean_size": 4.8}}}, {"quantity": "the threshold at 0 K of dissociative attachment, with the electron on what remains, in eV", "methods_and_checks": ["A threshold is the least energy that an electron has to bring for the parts at rest, with no barrier or resonance calculated, and a negative one means that the step gives out energy. Single points in PySCF, in a triple-zeta basis with diffuse functions (quadruple zeta for CCSD(T)), on ωB97X-D3(BJ) structures, with a shared spin–orbit shift and, unless the value is vertical, zero-point energy. A member may never have been made. Each ion has the lowest form that any start reached. Other isomers weren't searched for, and may lie lower. Thresholds of attachment aren't checked against measurements."], "members": [{"member": "e⁻ + Mo(CO)(NH3) → Mo(CO)⁻ + NH3", "note": "The methods disagree on the spin of Mo(CO)⁻: the doublet is lower in B2GP-PLYP-D3(BJ), by up to 0.11 eV. The relaxed Mo(CO)⁻ is taken as the quartet in every method. In ωB97M-V, Mo(CO)⁻ is a mixture of spins (⟨S²⟩ is 4.20, against 3.75 for a pure quartet), and no energy is corrected for that.", "ωB97M-V": 0.24, "PBE0-D3(BJ)": 0.42, "r²SCAN-D4": 0.39, "B2GP-PLYP-D3(BJ)": 0.39, "CCSD(T)": 0.15}, {"member": "e⁻ + Ru(CO)(NH3) → Ru(CO)⁻ + NH3", "note": "In the reference determinant of CCSD(T), Ru(CO)⁻ is a mixture of spins (⟨S²⟩ is 1.14, against 0.75 for a pure doublet), which makes CCSD(T) and B2GP-PLYP-D3(BJ) less sure.", "ωB97M-V": 0.25, "PBE0-D3(BJ)": 0.19, "r²SCAN-D4": 0.05, "B2GP-PLYP-D3(BJ)": 0.21, "CCSD(T)": -0.06}, {"member": "e⁻ + Rh(CO)(NH3) → Rh(CO)⁻ + NH3", "note": "ωB97M-V is 0.43 eV from CCSD(T) for this value, so the main value is unsure.", "ωB97M-V": 0.4, "PBE0-D3(BJ)": 0.17, "r²SCAN-D4": 0.01, "B2GP-PLYP-D3(BJ)": -0.15, "CCSD(T)": -0.03}, {"member": "e⁻ + Ir(CO)(NH3) → Ir(CO)⁻ + NH3", "note": "ωB97M-V is 0.53 eV from CCSD(T) for this value, so the main value is unsure. The spin–orbit shift, which is only rough for a transition metal's ions, is 0.36 eV for this value.", "ωB97M-V": 0.87, "PBE0-D3(BJ)": 0.61, "r²SCAN-D4": 0.53, "B2GP-PLYP-D3(BJ)": 0.35, "CCSD(T)": 0.34}], "agreement": {"margin": 0.05, "all methods": {"on_each_member's_sign": {"agree": 2, "disagree": 2}, "on_each_pair's_order": {"agree": 2, "disagree": 2, "too_close_to_tell": 2}}, "PBE0-D3(BJ) against ωB97M-V": {"on_each_member's_sign": {"agree": 4, "disagree": 0}, "on_each_pair's_order": {"agree": 3, "disagree": 1, "too_close_to_tell": 2}, "mean_difference": -0.0925, "mean_absolute_difference_as_percent_of_the_mean_size": 41.5, "mean_absolute_difference_in_changes_between_members_as_percent_of_their_mean_size": 73.0}, "r²SCAN-D4 against ωB97M-V": {"on_each_member's_sign": {"agree": 2, "disagree": 0, "too_close_to_tell": 2}, "on_each_pair's_order": {"agree": 3, "disagree": 1, "too_close_to_tell": 2}, "mean_difference": -0.195, "mean_absolute_difference_as_percent_of_the_mean_size": 61.4, "mean_absolute_difference_in_changes_between_members_as_percent_of_their_mean_size": 86.3}, "B2GP-PLYP-D3(BJ) against ωB97M-V": {"on_each_member's_sign": {"agree": 3, "disagree": 1}, "on_each_pair's_order": {"agree": 2, "disagree": 2, "too_close_to_tell": 2}, "mean_difference": -0.24, "mean_absolute_difference_as_percent_of_the_mean_size": 71.6, "mean_absolute_difference_in_changes_between_members_as_percent_of_their_mean_size": 126.5}, "CCSD(T) against ωB97M-V": {"on_each_member's_sign": {"agree": 2, "disagree": 1, "too_close_to_tell": 1}, "on_each_pair's_order": {"agree": 3, "disagree": 1, "too_close_to_tell": 2}, "mean_difference": -0.34, "mean_absolute_difference_as_percent_of_the_mean_size": 77.3, "mean_absolute_difference_in_changes_between_members_as_percent_of_their_mean_size": 70.6}}}]}